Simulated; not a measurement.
{"formula": "La2RhIr", "space_group": "Amm2", "property": "Bader charges", "method": {"name": "r²SCAN, with Bader's analysis of the density", "program": "our DFT code", "known_error": "In our tests on over 100 crystals, our DFT code's and VASP's mean charges of an element differed by 0.01 e in the median, and by about 0.3 e at most, in perchlorates, where our DFT code's match a calculation with all the electrons."}, "notes": ["A Bader charge is not an oxidation state: in a salt it's usually smaller, and in an alloy it also counts how the atoms share the space.", "Our own script averages the atoms' charges, and gives any maximum of the density on a bond between two like atoms of a non-metal or metalloid to those atoms.", "Electrons between the atoms, as in an electride, count as an atom's unless the density has a maximum there.", "The values leave out spin–orbit coupling."], "structure": {"cell": {"a": 4.173, "b": 4.007, "c": 11.369}, "sites": [["La", "2a", 0, 0, 0], ["La", "2b", 0.5, 0, 0.2799], ["Rh", "2a", 0, 0, 0.7267], ["Ir", "2b", 0.5, 0, 0.5552]], "relaxed_in": "r²SCAN", "starting_structure": "a calculated one from the Alexandria database"}, "values": {"mean_charges_e": {"La": 1.35, "Rh": -1.2, "Ir": -1.5}, "mean_basin_volumes_Å3": {"La": 21.7, "Rh": 24.5, "Ir": 27.1}}, "ground_state": {"method": "r²SCAN", "program": "our DFT code", "energy_above_hull_meV_per_atom": 48, "magnetic_order": "none"}, "notes_on_the_results": {"notes": ["The remaining notes are on the crystal's structure and ground state.", "Another structure of this formula, one from Alexandria in space group P2_1/m, lies 6 meV per atom below the crystal."]}, "run_times": {"this_property": ["Our DFT code, r²SCAN single point with Bader charges (4 atoms, 2,160 k-points): 51 s on 4 vCPUs (AMD EPYC)."]}}